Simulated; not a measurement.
{"material": "amorphous DyGaO₃ on GaN", "family": "amorphous insulators on GaN and silicon carbide", "design": {"channel": "GaN", "host": "Dy", "guest": "Ga", "share": 0.5, "nitrogen": 0}, "what": "one cell of amorphous DyGaO₃", "formula": "Dy22Ga22O66", "method": "Quenched from the melt with the learned potential PET-MAD, which also gave the vibrations, and relaxed with its cell in r²SCAN (our DFT code). The gap with vibrations is from one snapshot, so its difference from the gap at rest is noisy. A gap is at Γ. It passes over one filled level for every 20 anions, and up to as many empty ones that are spread over fewer than ten atoms. The optical permittivity is from r²SCAN in VASP.", "check_against_measurements": {"summary": "Barriers for holes were compared with 18 photoemission values from three groups, mostly of simple oxides on GaN. A change of insulator within one group's values was 0.63 eV off, against 1.03 eV for predicting no change, but among the metal oxides alone it was hardly better than predicting no change. Barriers for electrons failed the same check (1.6 eV off, no better than no change), and oxynitrides, the interface's own dipole and the other properties are unchecked.", "properties": {"barrier for holes": {"bar": "missed, with an error in a change of 0.63 eV, where 0.5 was allowed and predicting no change gives 1.03", "least_change_taken_as_resolved": "0.65 eV"}}, "failed": {"barrier for electrons": "an error in a change of 1.63 eV, against a bar of 0.50 and 1.60 for predicting no change"}}, "known_limit": "Against 12 measured cases on GaN and SiC, ten of this method's conduction edges were within about 0.8 eV, as often high as low. MgO's was about 3 eV too low, and that of an oxide of Al and Ti 1.5 eV too high. So a change in the barrier for electrons between insulators was no better than predicting none. Where our DFT code holds a lanthanide's 4f shell in the core, it uses pslibrary's PAW files with an added f projector. That projector was set by agreement with VASP, so a repeat in VASP isn't wholly independent.", "caveats": ["The learned potential treated Dy as Y. DFT has Dy with its 4f shell in the core, so the edges leave out any 4f levels.", "By our own rule, a cell is partly crystallised if its cations' strongest Bragg peak is over half a perfect crystal's. Glassy ones have 0.15 to 0.4 of it, and some lie between.", "The hybrid's gaps of these glasses can miss those of real films by about 2 eV either way. Silica's is 9.9 eV against a measured 8.9 (Afanas'ev and Stesmans, 2000), and MgO's barriers on GaN are 2.3 eV for holes and 0.1 for electrons, against a measured 1.2 and 2.8 (Supardan and colleagues, 2019)."], "quench_ps": 14.4, "partly_crystallised": false, "density_g_cm3": 7.036, "optical_permittivity_zz": 3.633, "gap_ev": {"r2scan": 3.307, "hse06": 4.348, "dielectric_dependent_pbe0": 5.321, "dielectric_dependent_pbe0_with_vibrations": 5.342}, "cations": {"Dy": {"anions_around": 6.909, "median_bond_angstrom": 2.311}, "Ga": {"anions_around": 4.318, "median_bond_angstrom": 1.868}}, "largest_force_left_ev_angstrom": 0.057, "structure_from_learned_potential": {"lattice_angstrom": [[11.499, 0.0, 0.0], [0.0, 11.499, 0.0], [0.0, 0.0, 11.499]], "sites_fractional": [["O", 0.6649, 0.976, 0.4297], ["O", 0.3451, 0.1032, 0.8484], ["O", 0.3002, 0.3905, 0.1324], ["Ga", 0.6038, 0.9248, 0.2893], ["O", 0.0718, 0.2257, 0.1842], ["Dy", 0.0014, 0.3049, 0.0071], ["O", 0.1143, 0.8938, 0.553], ["O", 0.9089, 0.0393, 0.4908], ["O", 0.4384, 0.3284, 0.906], ["Ga", 0.1982, 0.7625, 0.1172], ["O", 0.2866, 0.7311, 0.9779], ["Dy", 0.826, 0.7727, 0.8151], ["O", 0.6872, 0.576, 0.1851], ["O", 0.8022, 0.1585, 0.2891], ["Dy", 0.8903, 0.7903, 0.1249], ["O", 0.122, 0.092, 0.7238], ["Dy", 0.102, 0.6696, 0.8784], ["Ga", 0.9026, 0.0302, 0.8903], ["Dy", 0.267, 0.525, 0.3673], ["Dy", 0.2689, 0.4383, 0.9424], ["Dy", 0.3223, 0.9773, 0.334], ["O", 0.4996, 0.0425, 0.2417], ["O", 0.1774, 0.2813, 0.9211], ["Dy", 0.656, 0.9607, 0.9689], ["O", 0.828, 0.6692, 0.9882], ["O", 0.2941, 0.1426, 0.2028], ["O", 0.95, 0.9585, 0.2058], ["O", 0.9965, 0.3774, 0.6938], ["O", 0.8248, 0.2511, 0.5111], ["O", 0.0929, 0.4977, 0.0183], ["O", 0.2964, 0.8658, 0.1821], ["Dy", 0.1132, 0.0413, 0.1462], ["O", 0.6988, 0.6425, 0.7197], ["O", 0.5454, 0.7773, 0.2537], ["O", 0.949, 0.6256, 0.7849], ["O", 0.4568, 0.5402, 0.0462], ["Ga", 0.6832, 0.1812, 0.79], ["Ga", 0.0856, 0.9328, 0.7039], ["Ga", 0.6888, 0.3341, 0.5593], ["O", 0.1691, 0.823, 0.7835], ["Ga", 0.4349, 0.2163, 0.7838], ["O", 0.662, 0.8802, 0.7984], ["O", 0.8031, 0.1165, 0.0381], ["O", 0.9862, 0.7787, 0.4065], ["O", 0.4653, 0.9264, 0.9972], ["Ga", 0.8213, 0.0468, 0.1785], ["O", 0.3235, 0.3282, 0.3585], ["Dy", 0.8313, 0.4656, 0.7733], ["Ga", 0.1109, 0.7394, 0.507], ["O", 0.6032, 0.1524, 0.9367], ["O", 0.3582, 0.2984, 0.6735], ["O", 0.1363, 0.9979, 0.3369], ["O", 0.0451, 0.6013, 0.5552], ["Ga", 0.6418, 0.5773, 0.5748], ["Dy", 0.3931, 0.483, 0.6465], ["O", 0.112, 0.4266, 0.2876], ["Ga", 0.8272, 0.4978, 0.2128], ["Dy", 0.5446, 0.7336, 0.7757], ["Dy", 0.8797, 0.6026, 0.4561], ["O", 0.7148, 0.9218, 0.1706], ["O", 0.2026, 0.5297, 0.7765], ["O", 0.8402, 0.9003, 0.9678], ["Ga", 0.0788, 0.539, 0.1733], ["Ga", 0.6874, 0.6126, 0.0234], ["O", 0.8256, 0.115, 0.7739], ["Ga", 0.451, 0.4387, 0.1694], ["O", 0.6907, 0.3259, 0.7231], ["O", 0.5492, 0.3126, 0.1719], ["O", 0.5505, 0.1294, 0.7129], ["Ga", 0.1751, 0.1279, 0.8767], ["Dy", 0.4905, 0.2173, 0.3346], ["O", 0.6166, 0.197, 0.476], ["O", 0.2646, 0.695, 0.4848], ["Dy", 0.9607, 0.1935, 0.6339], ["O", 0.2298, 0.448, 0.5446], ["O", 0.6738, 0.4696, 0.948], ["O", 0.8641, 0.3626, 0.1423], ["Dy", 0.405, 0.103, 0.0485], ["Dy", 0.7142, 0.287, 0.0404], ["Ga", 0.2184, 0.2906, 0.2295], ["Dy", 0.2517, 0.248, 0.5231], ["Dy", 0.4446, 0.75, 0.0899], ["Dy", 0.318, 0.9021, 0.8638], ["O", 0.8501, 0.3277, 0.9074], ["O", 0.783, 0.4856, 0.5797], ["O", 0.2004, 0.6365, 0.2168], ["Ga", 0.5903, 0.6349, 0.3101], ["Dy", 0.9519, 0.2874, 0.3412], ["O", 0.06, 0.7785, 0.0464], ["O", 0.4369, 0.8836, 0.4531], ["Ga", 0.5207, 0.466, 0.9135], ["O", 0.4878, 0.6545, 0.5919], ["O", 0.5912, 0.7283, 0.9722], ["O", 0.6877, 0.6496, 0.4332], ["O", 0.4136, 0.86, 0.6935], ["Dy", 0.5237, 0.023, 0.5595], ["Ga", 0.7661, 0.1082, 0.4398], ["O", 0.9456, 0.9165, 0.7714], ["O", 0.9396, 0.6137, 0.2128], ["O", 0.8533, 0.4486, 0.3605], ["Ga", 0.3877, 0.7752, 0.5545], ["O", 0.4558, 0.5444, 0.2957], ["O", 0.5583, 0.4375, 0.5461], ["Ga", 0.0113, 0.9419, 0.4184], ["Ga", 0.1062, 0.4851, 0.6523], ["O", 0.0256, 0.1074, 0.958], ["O", 0.3819, 0.1153, 0.4656], ["O", 0.452, 0.558, 0.8083], ["O", 0.2297, 0.0173, 0.9959], ["O", 0.0717, 0.2379, 0.4828]]}, "structure_after_r2scan": {"lattice_angstrom": [[11.688, -0.31, 0.293], [-0.31, 11.123, 0.099], [0.293, 0.099, 11.208]], "sites_fractional": [["O", 0.6559, 0.9708, 0.4412], ["O", 0.3218, 0.089, 0.7677], ["O", 0.2838, 0.3945, 0.1355], ["Ga", 0.5856, 0.9202, 0.3034], ["O", 0.0719, 0.2115, 0.1797], ["Dy", 0.007, 0.2993, 0.0009], ["O", 0.1739, 0.8927, 0.5578], ["O", 0.9004, 0.0547, 0.458], ["O", 0.4384, 0.2914, 0.9191], ["Ga", 0.1968, 0.7589, 0.1211], ["O", 0.2798, 0.7082, 0.9809], ["Dy", 0.833, 0.7886, 0.7869], ["O", 0.6913, 0.5698, 0.1823], ["O", 0.776, 0.1695, 0.2782], ["Dy", 0.8853, 0.7873, 0.1173], ["O", 0.1221, 0.1211, 0.6981], ["Dy", 0.0854, 0.6778, 0.8813], ["Ga", 0.9099, 0.042, 0.8893], ["Dy", 0.2419, 0.5134, 0.3833], ["Dy", 0.2706, 0.4736, 0.9436], ["Dy", 0.3098, 0.9713, 0.3438], ["O", 0.4963, 0.0466, 0.2514], ["O", 0.1813, 0.3062, 0.8957], ["Dy", 0.6568, 0.9466, 0.9689], ["O", 0.8376, 0.6593, 0.9691], ["O", 0.2939, 0.1374, 0.2157], ["O", 0.9358, 0.9538, 0.2182], ["O", 0.9844, 0.3764, 0.6967], ["O", 0.8128, 0.2462, 0.5204], ["O", 0.0886, 0.5092, 0.0202], ["O", 0.3012, 0.87, 0.1722], ["Dy", 0.1264, 0.0294, 0.1303], ["O", 0.6993, 0.6454, 0.7224], ["O", 0.5397, 0.7659, 0.253], ["O", 0.9561, 0.6427, 0.7528], ["O", 0.4555, 0.5333, 0.0421], ["Ga", 0.6817, 0.1832, 0.8075], ["Ga", 0.1032, 0.9498, 0.6933], ["Ga", 0.6863, 0.3373, 0.5652], ["O", 0.1552, 0.8543, 0.8122], ["Ga", 0.4366, 0.2088, 0.7753], ["O", 0.6693, 0.8804, 0.7893], ["O", 0.8453, 0.1294, 0.0398], ["O", 0.9836, 0.787, 0.442], ["O", 0.4686, 0.9208, 0.9899], ["Ga", 0.8165, 0.047, 0.1811], ["O", 0.3082, 0.3239, 0.3678], ["Dy", 0.8294, 0.4733, 0.7791], ["Ga", 0.1235, 0.7451, 0.5088], ["O", 0.6235, 0.1456, 0.9685], ["O", 0.3918, 0.2976, 0.6538], ["O", 0.1293, 0.9766, 0.3221], ["O", 0.069, 0.5837, 0.5214], ["Ga", 0.6534, 0.586, 0.5715], ["Dy", 0.4004, 0.485, 0.6307], ["O", 0.0946, 0.418, 0.2955], ["Ga", 0.8244, 0.4969, 0.2212], ["Dy", 0.5463, 0.7323, 0.7801], ["Dy", 0.8923, 0.5982, 0.4542], ["O", 0.7055, 0.9223, 0.1705], ["O", 0.1903, 0.5549, 0.778], ["O", 0.8465, 0.8975, 0.956], ["Ga", 0.0696, 0.5336, 0.1815], ["Ga", 0.6908, 0.6078, 0.0166], ["O", 0.82, 0.1204, 0.7839], ["Ga", 0.4341, 0.4324, 0.1743], ["O", 0.6756, 0.3313, 0.7359], ["O", 0.5252, 0.3008, 0.1666], ["O", 0.5547, 0.1089, 0.7418], ["Ga", 0.1906, 0.1475, 0.8563], ["Dy", 0.4766, 0.226, 0.3525], ["O", 0.6037, 0.1973, 0.487], ["O", 0.2762, 0.6845, 0.4902], ["Dy", 0.9512, 0.1824, 0.6292], ["O", 0.229, 0.4297, 0.5676], ["O", 0.6683, 0.4586, 0.9502], ["O", 0.8848, 0.3711, 0.1455], ["Dy", 0.4316, 0.1215, 0.0703], ["Dy", 0.7291, 0.2859, 0.0611], ["Ga", 0.2102, 0.2789, 0.2397], ["Dy", 0.2382, 0.2276, 0.5522], ["Dy", 0.4406, 0.7437, 0.0926], ["Dy", 0.3233, 0.9135, 0.8642], ["O", 0.8522, 0.3359, 0.9155], ["O", 0.7864, 0.49, 0.5857], ["O", 0.1874, 0.6375, 0.2323], ["Ga", 0.59, 0.6248, 0.313], ["Dy", 0.9472, 0.2764, 0.3414], ["O", 0.0653, 0.8088, 0.0614], ["O", 0.4452, 0.8832, 0.4414], ["Ga", 0.5195, 0.4392, 0.9137], ["O", 0.5044, 0.6623, 0.5918], ["O", 0.6005, 0.7299, 0.9787], ["O", 0.7018, 0.6525, 0.4202], ["O", 0.4196, 0.8556, 0.6953], ["Dy", 0.5087, 0.0234, 0.572], ["Ga", 0.7473, 0.1122, 0.4381], ["O", 0.9494, 0.9479, 0.7332], ["O", 0.9378, 0.6219, 0.2245], ["O", 0.841, 0.4353, 0.3674], ["Ga", 0.3958, 0.7711, 0.5524], ["O", 0.4516, 0.5316, 0.3062], ["O", 0.5693, 0.4434, 0.5349], ["Ga", 0.9845, 0.9435, 0.3825], ["Ga", 0.1024, 0.4866, 0.6583], ["O", 0.0484, 0.0998, 0.9424], ["O", 0.3694, 0.1069, 0.4768], ["O", 0.4443, 0.5324, 0.8102], ["O", 0.2657, 0.0615, 0.9865], ["O", 0.0703, 0.2368, 0.4764]]}, "run_times": ["r²SCAN and HSE06 on the channel's crystal in our DFT code (4 atoms): 11 s on 16 vCPUs (Intel Xeon).", "melt, quench and vibrations of the glass with PET-MAD, 6 runs (110 atoms): 1,610 to 2,680 s each on 4 vCPUs (AMD EPYC).", "r²SCAN relaxation of the glass in our DFT code, 6 runs (110 atoms): 219 to 532 s each on 16 vCPUs (Intel Xeon).", "levels of the glass in our DFT code, once with HSE06 and twice with dielectric-dependent PBE0, 6 runs (110 atoms): 431 to 652 s each on 16 vCPUs (Intel Xeon).", "melt and quench of the insulator on the channel with PET-MAD, 10 runs (292 atoms): 1,109 to 2,661 s each on 16 vCPUs (AMD EPYC).", "r²SCAN relaxation of the stack in our DFT code, 10 runs (382 atoms): 568 to 972 s each on 16 vCPUs (Intel Xeon)."]}